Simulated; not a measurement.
{"series": "(CH3)3CNH2* → CH3C(CH2)(CH3)NH2* + H* on Ru(0001)", "what_changes": "the layer that covers the face", "about": "These values are gathered from the members' own records, and the series may have further members that aren't given here. A pair of members is compared in the methods that have both. The methods disagree on it if two put it in opposite orders, each by more than any stated margin, and it's otherwise too close to tell if one is within that margin. Signs are counted likewise. A percentage is null where the mean size is within the margin. Agreement between methods doesn't show that they're right.", "quantities": [{"quantity": "the top above the free molecule, in eV", "methods_and_checks": ["Plane-wave PAW DFT. rev-vdW-DF2 made the structures and vibrations, from starts that learned potentials proposed, and r²SCAN+rVV10, optB88-vdW and RPBE are single points on those structures. optB88-vdW is close kin to rev-vdW-DF2, so their agreement shows little. RPBE has no dispersion, so it binds large fragments too weakly, to the slab and to each other. A star marks what is adsorbed. Energies are electronic, with no zero-point energy unless they say so. PET-MAD ran with D3 dispersion. A covered cell keeps its whole layer, and no barrier to getting through that is counted. Against 15 barriers of small molecules on Ru, Rh, Ir and NiAl, derived from measurements (three are those of functionals that match molecular beams, one of them RPBE), the mean absolute error was 0.41 eV (46% of the mean size) in rev-vdW-DF2, 0.50 (55%) in r²SCAN+rVV10, 0.35 (39%) in optB88-vdW and 0.16 (18%) in RPBE. On average rev-vdW-DF2 put the 7 from the gas 0.56 eV (77%) too low, the 5 splittings on the surface 0.29 eV (31%) too low and the 3 recombinations 0.28 eV (22%) too high. In rev-vdW-DF2, 29 differences between them of over 0.2 eV (0.87 on average) were 58% off, and 86% had the right sign. So rev-vdW-DF2 missed our pass mark (0.2 eV and 25%, with differences under 50% off and 85% right in sign). RPBE met it. Trends between faces are barely tested. No measured case had a halogen, a precursor or a large ligand, or was on Mo or a silicide. That check is of clean faces. Among spectators only two values were checked, water's binding among O on Ru and CO's barrier to burning among O on Rh (with 0.44 of a layer, against the measured 0.5), and the mean absolute error was 0.18 eV (20% of the mean size) in rev-vdW-DF2, 0.33 (37%) in r²SCAN+rVV10, 0.18 (21%) in optB88-vdW and 0.27 (30%) in RPBE. These are too few for a pass."], "members": [{"member": "none", "rev-vdW-DF2": -0.86, "r²SCAN+rVV10": -1.09, "optB88-vdW": -0.79, "RPBE": 0.54}, {"member": "cymene*, 1 in the cell, or 0.6 a nm² (cymene is p-cymene, C10H14)", "note": "Its own record lists doubts.", "rev-vdW-DF2": -0.6, "r²SCAN+rVV10": -0.78, "optB88-vdW": -0.59, "RPBE": 0.79}, {"member": "PhEt*, 2 in the cell, or 1.3 a nm² (PhEt is ethylbenzene, C8H10)", "note": "Its own record lists doubts.", "rev-vdW-DF2": -0.52, "r²SCAN+rVV10": -0.7, "optB88-vdW": -0.5, "RPBE": 1.1}, {"member": "cod*, 2 in the cell, or 1.3 a nm² (cod is 1,5-cyclooctadiene, C8H12)", "note": "Its own record lists doubts.", "rev-vdW-DF2": -0.53, "r²SCAN+rVV10": -0.69, "optB88-vdW": -0.44, "RPBE": 0.93}, {"member": "dmbd*, 2 in the cell, or 1.3 a nm² (dmbd is 2,3-dimethylbutadiene, C6H10)", "note": "Its own record lists doubts.", "rev-vdW-DF2": -0.62, "r²SCAN+rVV10": -0.79, "optB88-vdW": -0.51, "RPBE": 0.81}, {"member": "dmpd*, 2 in the cell, or 1.3 a nm² (dmpd is 2,4-dimethylpentadienyl, C7H11)", "note": "Its own record lists doubts.", "rev-vdW-DF2": -0.57, "r²SCAN+rVV10": -0.77, "optB88-vdW": -0.53, "RPBE": 0.92}, {"member": "hfac*, 2 in the cell, or 1.3 a nm² (hfac is hexafluoroacetylacetonate, C5HO2F6)", "note": "Its own record lists doubts.", "rev-vdW-DF2": -1.56, "r²SCAN+rVV10": -1.78, "optB88-vdW": -1.54, "RPBE": 0.22}, {"member": "(Cp)*, 3 in the cell, or 1.9 a nm² (Cp is cyclopentadienyl, C5H5)", "note": "Its own record lists doubts.", "rev-vdW-DF2": -0.41, "r²SCAN+rVV10": -0.61, "optB88-vdW": -0.38, "RPBE": 1.17}, {"member": "(EtCp)*, 3 in the cell, or 1.9 a nm² (EtCp is ethylcyclopentadienyl, C7H9)", "note": "Its own record lists doubts.", "rev-vdW-DF2": -0.37, "r²SCAN+rVV10": -0.49, "optB88-vdW": -0.42, "RPBE": 1.08}, {"member": "(MeCp)*, 3 in the cell, or 1.9 a nm² (MeCp is methylcyclopentadienyl, C6H7)", "note": "Its own record lists doubts.", "rev-vdW-DF2": -0.4, "r²SCAN+rVV10": -0.57, "optB88-vdW": -0.41, "RPBE": 1.19}, {"member": "chd*, 3 in the cell, or 1.9 a nm² (chd is 1,3-cyclohexadiene, C6H8)", "note": "Its own record lists doubts.", "rev-vdW-DF2": -0.47, "r²SCAN+rVV10": -0.56, "optB88-vdW": -0.48, "RPBE": 1.24}, {"member": "CH2CHCHCH2*, 2 in the cell, or 2.0 a nm²", "note": "Its own record lists doubts.", "rev-vdW-DF2": -0.3, "r²SCAN+rVV10": -0.48, "optB88-vdW": -0.29, "RPBE": 1.31}, {"member": "acac*, 4 in the cell, or 2.5 a nm² (acac is acetylacetonate, C5H7O2)", "note": "Its own record lists doubts.", "rev-vdW-DF2": -0.45, "r²SCAN+rVV10": -0.56, "optB88-vdW": -0.66, "RPBE": 1.25}, {"member": "CH2CHCH2*, 3 in the cell, or 2.9 a nm²", "note": "Its own record lists doubts.", "rev-vdW-DF2": -0.29, "r²SCAN+rVV10": -0.52, "optB88-vdW": -0.2, "RPBE": 1.67}, {"member": "PF3*, 3 in the cell, or 2.9 a nm²", "note": "Its own record lists doubts.", "rev-vdW-DF2": -0.96, "r²SCAN+rVV10": -1.15, "optB88-vdW": -0.96, "RPBE": 0.79}, {"member": "tmm*, 3 in the cell, or 2.9 a nm² (tmm is trimethylenemethane, C4H6)", "rev-vdW-DF2": 0.56, "r²SCAN+rVV10": 0.22, "optB88-vdW": 0.64, "RPBE": 2.93}, {"member": "Me-amd*, 5 in the cell, or 3.1 a nm² (Me-amd is N,N'-dimethylacetamidinate, C4H9N2)", "rev-vdW-DF2": 0.77, "r²SCAN+rVV10": 0.47, "optB88-vdW": 0.75, "RPBE": 3.51}, {"member": "C2H5*, 5 in the cell, or 4.9 a nm²", "note": "Its own record lists doubts. ", "rev-vdW-DF2": 0.21, "r²SCAN+rVV10": 0.05, "optB88-vdW": 0.12, "RPBE": 2.27}, {"member": "CH3*, 6 in the cell, or 5.9 a nm²", "note": "Its own record lists doubts.", "rev-vdW-DF2": 0.03, "r²SCAN+rVV10": -0.12, "optB88-vdW": -0.16, "RPBE": 1.68}, {"member": "Cl*, 6 in the cell, or 5.9 a nm²", "note": "Its own record lists doubts.", "rev-vdW-DF2": -0.39, "r²SCAN+rVV10": -0.57, "optB88-vdW": -0.46, "RPBE": 1.3}, {"member": "CO*, 8 in the cell, or 7.9 a nm²", "note": "Its own record lists doubts.", "rev-vdW-DF2": -1.35, "r²SCAN+rVV10": -1.48, "optB88-vdW": -1.09, "RPBE": 1.42}, {"member": "NH*, 8 in the cell, or 7.9 a nm²", "note": "Its own record lists doubts.", "rev-vdW-DF2": 0.02, "r²SCAN+rVV10": -0.32, "optB88-vdW": 0.09, "RPBE": 1.93}, {"member": "O*, 10 in the cell, or 9.8 a nm²", "note": "Its own record lists doubts.", "rev-vdW-DF2": -0.86, "r²SCAN+rVV10": -1.16, "optB88-vdW": -0.84, "RPBE": 0.78}, {"member": "F*, 12 in the cell, or 11.8 a nm²", "note": "Its own record lists doubts.", "rev-vdW-DF2": -0.57, "r²SCAN+rVV10": -0.8, "optB88-vdW": -0.53, "RPBE": 1.58}], "agreement": {"margin": 0.05, "all methods but RPBE": {"on_each_member's_sign": {"agree": 21, "disagree": 1, "too_close_to_tell": 2}, "on_each_pair's_order": {"agree": 223, "disagree": 7, "too_close_to_tell": 46}}, "all methods": {"on_each_member's_sign": {"agree": 2, "disagree": 21, "too_close_to_tell": 1}, "on_each_pair's_order": {"agree": 194, "disagree": 42, "too_close_to_tell": 40}}, "r²SCAN+rVV10 against rev-vdW-DF2": {"on_each_member's_sign": {"agree": 21, "disagree": 0, "too_close_to_tell": 3}, "on_each_pair's_order": {"agree": 241, "disagree": 0, "too_close_to_tell": 35}, "mean_difference": -0.198, "mean_absolute_difference_as_percent_of_the_mean_size": 34.8, "mean_absolute_difference_in_changes_between_members_as_percent_of_their_mean_size": 13.2}, "optB88-vdW against rev-vdW-DF2": {"on_each_member's_sign": {"agree": 22, "disagree": 0, "too_close_to_tell": 2}, "on_each_pair's_order": {"agree": 233, "disagree": 6, "too_close_to_tell": 37}, "mean_difference": 0.0129, "mean_absolute_difference_as_percent_of_the_mean_size": 11.8, "mean_absolute_difference_in_changes_between_members_as_percent_of_their_mean_size": 18.0}, "RPBE against rev-vdW-DF2": {"on_each_member's_sign": {"agree": 3, "disagree": 19, "too_close_to_tell": 2}, "on_each_pair's_order": {"agree": 216, "disagree": 26, "too_close_to_tell": 34}, "mean_difference": 1.79, "mean_absolute_difference_as_percent_of_the_mean_size": 313.8, "mean_absolute_difference_in_changes_between_members_as_percent_of_their_mean_size": 71.7}}}]}